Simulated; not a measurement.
{"formula": "Cu3Ag", "space_group": "P6_3/mmc", "property": "relaxed structure and formation energy", "method": {"name": "r²SCAN", "program": "dft", "known_error": "On alloys and other crystals with few anions or none in our tests, it missed measured formation enthalpies by 0.05 eV per atom and volumes by 1.5% on average. Its competing phases and elements may have used any of our builds. Put on one zero, their energies agreed within 0.13 meV per atom in nine of ten, but about one magnetic run in fifty ended in another state."}, "notes": ["A learned potential took the relaxation's first steps, and DFT finished it. No distortion of lower symmetry was looked for, except any that an order of spins or orbitals brings, so the crystal may be unstable against one.", "The hull is built from a list of measured and predicted phases of these elements, in the same method. Most of those were relaxed by a learned potential and then loosely by DFT, which in a few left the potential's cell as it was.", "In our tests the cohesive energies of 22 transition metals missed by 0.4 eV per atom on average, and a compound carries its elements' errors in proportion.", "The states at the Fermi level are averaged over about 0.1 eV.", "The formation energy is relative to fcc Cu and fcc Ag."], "structure": {"cell": {"a": 5.292, "c": 4.273}, "sites": [["Cu", "6h", 0.8399, 0.6798, 0.25], ["Ag", "2c", "1/3", "2/3", 0.25]], "relaxed_in": "r²SCAN", "before_relaxation": {"source": "a calculated one from the Alexandria database", "space_group": "P6_3/mmc", "cell": {"a": 5.399, "c": 4.298}, "sites": [["Cu", "6h", 0.8407, 0.6814, 0.25], ["Ag", "2c", "1/3", "2/3", 0.25]]}}, "values": {"formation_energy_eV_per_atom": 0.102, "energy_above_hull_meV_per_atom": 102, "cohesive_energy_eV_per_atom": 3.54, "band_gap_eV": 0.0, "states_at_fermi_level_per_eV_per_atom": 0.32, "unenhanced_sommerfeld_coefficient_mJ_per_K2_per_mol_of_atoms": 0.75, "density_g_per_cm3": 9.57, "volume_Å3_per_atom": 12.95, "magnetic_order": "none", "dimensions_of_bonding": 3, "is_polar": false, "nearest_neighbours_Å": {"Cu–Cu": 2.54, "Cu–Ag": 2.65}, "neighbours": {"Cu": "8 Cu (2 at 2.54, 4 at 2.59 and 2 at 2.75 Å) and 4 Ag (2 at 2.65 and 2 at 2.66 Å) [anticuboctahedron]", "Ag": "12 Cu (6 at 2.65 and 6 at 2.66 Å) [anticuboctahedron]"}, "shortest_distances_of_other_pairs_Å": {"Ag–Ag": 3.73}, "lowest_mixture_of_other_formulas": [{"formula": "Cu", "share_of_atoms": 0.75}, {"formula": "Ag", "share_of_atoms": 0.25}], "energy_above_that_mixture_meV_per_atom": 102}, "notes_on_the_results": {"notes": ["Another structure of this formula, one from OQMD in space group P4/nmm, lies 44 meV per atom below the crystal. That structure has a formation energy of 0.058 eV per atom and 12.9 Å³ per atom, and is listed with 8 atoms in its primitive cell. On its own mesh of k-points, that structure's gap is zero in r²SCAN.", "The relaxed crystal is itself among the listed phases, one built by analogy with a form of AgAu₃.", "No lower state came from starting with parallel spins."]}, "run_times": {"relaxation_and_ground_state": ["The learned potential PET-MAD, first guess at the structure, which DFT may not use (8 atoms): 14 s on 4 vCPUs (AMD EPYC).", "r²SCAN single point, 5 runs (8 atoms): from 9 s (392 k-points, light settings) to 24 s (1,200 k-points) on 4 vCPUs (Intel Xeon), summing to 72 s.", "r²SCAN relaxation (8 atoms, 441 k-points, 7 steps): 14 s on 4 vCPUs (Intel Xeon).", "r²SCAN relaxation (8 atoms, 1,200 k-points, 6 steps): 10 s on 16 vCPUs (Intel Xeon).", "r²SCAN single point with band energies (8 atoms, 576 k-points, bands at 182 k-points): 21 s on 4 vCPUs (Intel Xeon).", "Together these used 11 vCPU-minutes."]}}